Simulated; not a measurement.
{"formula": "La3Ga3Ge", "space_group": "Imm2", "property": "Bader charges", "method": {"name": "r²SCAN, with Bader's analysis of the density", "program": "our DFT code", "known_error": "In our tests on over 100 crystals, our DFT code's and VASP's mean charges of an element differed by 0.01 e in the median, and by about 0.3 e at most, in perchlorates, where our DFT code's match a calculation with all the electrons."}, "notes": ["Sites are numbered by element in the order of the structure's list, and are given only where an element's atoms differ by 0.05 e or more.", "A Bader charge is not an oxidation state: in a salt it's usually smaller, and in an alloy it also counts how the atoms share the space.", "Our own script averages the atoms' charges, and gives any maximum of the density on a bond between two like atoms of a non-metal or metalloid to those atoms.", "Electrons between the atoms, as in an electride, count as an atom's unless the density has a maximum there."], "caution": "The crystal's structure or ground state is in some doubt; see the notes after the results.", "structure": {"cell": {"a": 4.229, "b": 4.523, "c": 19.145}, "sites": [["La", "2a", 0, 0, 0], ["La", "2a", 0, 0, 0.3702], ["La", "2b", 0, 0.5, 0.6825], ["Ga", "2a", 0, 0, 0.5438], ["Ga", "2a", 0, 0, 0.8221], ["Ga", "2b", 0, 0.5, 0.2508], ["Ge", "2b", 0, 0.5, 0.1207]], "relaxed_in": "r²SCAN", "starting_structure": "a calculated one from the Alexandria database"}, "values": {"mean_charges_e": {"La": 1.3, "Ga": -0.93, "Ge": -1.13}, "charges_of_unlike_sites_e": {"La1": 1.23, "La2": 1.22, "La3": 1.46, "Ga1": -0.95, "Ga2": -1.13, "Ga3": -0.7}, "mean_basin_volumes_Å3": {"La": 26.1, "Ga": 26.2, "Ge": 26.1}}, "ground_state": {"method": "r²SCAN", "program": "our DFT code", "energy_above_hull_meV_per_atom": 58, "magnetic_order": "ferromagnetic", "kind_of_order_is_decided_in_this_method": false}, "notes_on_the_results": {"notes": ["The remaining notes are on the crystal's structure and ground state.", "The magnetic order is undecided, since the lowest states are too close to rank with confidence. DFT often gives a metal weak moments that the real one lacks, so this one's may not be real."]}, "run_times": {"this_property": ["Our DFT code, r²SCAN single point with Bader charges, 2 runs (7 atoms, 512 k-points, spin-polarised): 51 s to 4.0 min each on 16 vCPUs."]}}